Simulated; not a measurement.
{"formula": "Mn2WGa", "space_group": "Fm-3m", "property": "orbital make-up of the electronic states", "method": {"name": "r²SCAN, with Löwdin's projections of the states", "program": "our DFT code", "known_error": "In our tests on 61 crystals, our DFT code and VASP agreed within 0.05 eV on a centre and 1 point on a share nine times in ten, but another choice of orbitals often changes a share by 10 to 60% of itself, and typically moves a centre by 0.1 eV, or by 0.3 for an early metal's d and 0.7 for a metal's p."}, "notes": ["Our DFT code projects the states on free atoms' orbitals, made orthogonal by Löwdin's method, and our own script averages over energy, so counts and shares are approximate.", "A shell's centre is the mean energy of the middle 80% of its filled states, over all its element's atoms, and its marks are the means around their 10% and 90% points. Its count includes its share of the bonds, so a formally empty shell has one too.", "Energies are from the Fermi level, and states are counted down to −12 eV, or −17 for W 5d, Ga 4s and Ga 4p. A shell may have gaps between its marks, so its centre is a mean and needn't be a level. Weight in a distant band can pull a mark far out, and the centre too.", "Densities of states are of both spins, and are converged to about 5%, except beside narrow peaks and in dips. Those at the Fermi level are averaged over about 0.1 eV, so beside a steep edge they take in its tail.", "The rest of the states lies in shells that aren't named, such as most elements' outer s, or in no orbital, as between the atoms. Most metals' empty p shells aren't projected on, so their neighbours' counts and shares take in part of that weight.", "These states are calculated without spin–orbit coupling, which would split W 5d.", "The remaining notes are on the crystal's structure and ground state.", "The magnetic orders were compared without spin–orbit coupling, which is strong on W, and can change which is lowest.", "r²SCAN can give a metal moments that are too large, or that the real one lacks, and can choose the wrong order.", "r²SCAN's large moments on Mn made several metals' volumes over 5% too large in our tests."], "values": {"filled_shells": {"Mn 3d": {"electrons_per_atom": 5.7, "centre_eV": -2.9, "lower_mark_eV": -4.6, "upper_mark_eV": -0.9}, "W 5d": {"electrons_per_atom": 5.1, "centre_eV": -2.93, "lower_mark_eV": -5.3, "upper_mark_eV": -1.0}, "Ga 4s": {"electrons_per_atom": 1.2, "centre_eV": -7.96, "lower_mark_eV": -9.4, "upper_mark_eV": -4.0}, "Ga 4p": {"electrons_per_atom": 2.8, "centre_eV": -3.8, "lower_mark_eV": -6.3, "upper_mark_eV": -1.1}}, "states_at_the_fermi_level_per_eV_per_atom": 0.4, "mean_states_per_eV_per_atom_in_ranges_from_the_fermi_level": {"−1.5 to 0 eV": 0.6, "−0.3 to 0 eV": 0.48, "0 to 0.3 eV": 0.31, "0 to 1.5 eV": 0.83}, "shares_at_the_fermi_level_percent": {"Mn 3d": 53, "W 5d": 25, "Ga 4p": 8, "Ga 4s": 2, "the rest": 13}, "states_at_the_fermi_level_per_eV_per_atom_of_its_element": {"Mn 3d": 0.42, "W 5d": 0.39, "Ga 4s": 0.034, "Ga 4p": 0.13}}, "structure": {"cell": {"a": 6.098}, "sites": [["Mn", "8c", 0.25, 0.25, 0.25], ["W", "4a", 0, 0, 0], ["Ga", "4b", 0.5, 0.5, 0.5]], "relaxed_in": "r²SCAN", "starting_structure": "a calculated one from the Open Quantum Materials Database"}, "ground_state": {"method": "r²SCAN", "program": "our DFT code", "energy_above_hull_meV_per_atom": 154, "magnetic_order": "ferrimagnetic"}, "notes_on_the_results": {"notes": ["Within 1.5 eV of the Fermi level the density of states, per eV and atom and averaged over about 0.1 eV, is highest (1.30) at +1.20 eV. Within 1.5 eV of the Fermi level it is lowest (0.26) at +0.25 eV."]}, "run_times": {"this_property": ["Our DFT code, r²SCAN single point with density of states (4 atoms, 10×10×10 k-mesh, 19×19×19 k-mesh for the density of states, spin-polarised): 24 s on 4 vCPUs (AMD EPYC)."]}}